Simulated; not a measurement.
{"film": "amorphous SiO₂ of low density", "guest": "Zr", "charge": "+1", "method": "Plane-wave PAW DFT in our DFT code, at Γ, in fixed periodic cells with one added atom of the guest. Many starts were proposed by a learned potential, and r²SCAN found every structure here, with a cutoff of 330 eV, coarse grids and a held total spin. Energies are single points at those structures, with a free spin and the program's search for lower electronic states, in r²SCAN, r²SCAN+rVV10 and PBEsol at 570 eV, and in HSE06 and DD-PBE0 at 510 eV. (The cutoffs are smooth, and the program's warnings quote their upper ends, 10% higher.) Another method may prefer another site, spin or path than r²SCAN's. DD-PBE0 is PBE0 with 1/ε∞ of exact exchange, here 0.51. A full shell with a wide gap was tested for a magnetic state only in r²SCAN. There is no spin–orbit coupling, and no thermal or zero-point term. A cell's highest filled and lowest empty Kohn–Sham levels are given where they lie at the guest, shifted for its images, which can put them outside the gap.", "cells": "The film is modelled by 5 periodic cells, with no surface, which were chosen from 12 for a low energy and a wide gap. Each was built from chosen groups, with no dangling bond, by Wooten, Winer and Weaire's bond switching on our own rough springs, at a chosen 1.8 g/cm³, so its chemistry is assumed, and a deposited film has more defects. The learned potential PET-MAD-S 1.6 then relaxed each, with or without a brief anneal, and kept whichever of 60 or more local disturbances lowered it, and r²SCAN+rVV10 relaxed it to zero stress. This record uses 2 of them.", "check_against_measurements": "This film and charge haven't been checked. In the method's main check, which it missed, singly charged ions' barriers in SiO₂ and As₂Se₃ were about a quarter too low. Six looser comparisons were from 56% too low to 31% too high, and four disputed or doubtful measurements were missed by factors of 2 to 9.", "known_errors": "Cells' barriers scatter by a median 21% of their mean. A missed chain leaves a barrier too high, and a missed site too low. Searched twice as hard from another seed, 11 barriers under 2.8 eV moved by a mean of 7% (37% at worst). Higher ones are usually too high: 11 moved by a mean of 12% (39% at worst), mostly downwards. The RPA, at r²SCAN's structures, differed from 113 full shells' barriers by a mean of 4%, and VASP's r²SCAN from 14 barriers by 1%. In cells four times as large, 9 barriers at charge +1 moved by a mean of 1.4%, and 3 other saddles weren't found again. Real films have rarer and deeper traps, and other defects, than a few small cells do.", "film_alone": {"atoms_in_a_cell": {"Si": 36, "O": 72}, "density_g_per_cm3": 1.97, "r²SCAN_permittivity_at_Γ_as_a_median_of_three_cells": {"static": 3.31, "optical": 1.98}, "gap_at_Γ_eV": {"r²SCAN": 6.48, "r²SCAN+rVV10": 6.36, "PBEsol": 5.73, "HSE06": 7.53, "DD-PBE0": 10.99}}, "definitions": "A cell's barrier is the highest top on the lowest chain of hops found that takes the guest from its lowest site to a site at least 10 Å away, and counts from the lowest site. The search, in r²SCAN, pulled the guest from the low sites in many directions, ran elastic bands between some of them, converged the saddles that mattered, and relaxed to both sides of each. The other methods were run only at the first site and r²SCAN's one or two highest tops, so they can miss their own highest. It's that atom's own barrier, with no field and no other defect. The charge is the whole cell's, and the barrier has no correction for its images. The film's strain energy is that of its atoms as they stand, with the guest taken away, over the untouched film. Its lasting change compares the last site with the first, each emptied and relaxed. Two of the film's atoms count as bonded up to 0.33 Å over their covalent radii's sum, unless both are Si, Ge, B or P and they share two or more N, O or C neighbours. A bond is listed as broken or made only if their distance also changes by over 0.5 Å, and a metal's contacts with metals, Si or Ge aren't listed.", "this_charge's_mean_energy_over_the_stablest_at_mid-gap_eV": {"r²SCAN": 0.0, "HSE06": 0.0}, "mean_barrier_eV": {"r²SCAN": 2.76, "r²SCAN+rVV10": 2.8, "PBEsol": 2.61, "HSE06": 2.91, "DD-PBE0": 3.37}, "methods_spread_percent_of_r²SCAN's": 28, "methods_agree_on_the_cells'_order": true, "rates": {"about": "log₁₀ of the rate a second of such a move, from each method's mean barrier, with an assumed prefactor of 10¹³ a second, no field, and the film and the charge unchanged. An error of 0.2 eV is 1.5 powers of ten at 400 °C.", "100 °C": {"r²SCAN": -24.3, "r²SCAN+rVV10": -24.8, "PBEsol": -22.3, "HSE06": -26.3, "DD-PBE0": -32.5, "r²SCAN's_slowest_and_fastest_cells": [-28.7, -20.0]}, "400 °C": {"r²SCAN": -7.7, "r²SCAN+rVV10": -8.0, "PBEsol": -6.5, "HSE06": -8.8, "DD-PBE0": -12.2, "r²SCAN's_slowest_and_fastest_cells": [-10.1, -5.3]}}, "by_cell": {"cell 1": {"search": "11 paths that a learned potential proposed, 806 pulls (72 of them drawing together atoms of the film that had lost a bond) and 21 bands met 295 sites and 64 converged saddles, in 26,557 force calls, of which the last 3,885 gained little or nothing.", "barrier_eV": {"r²SCAN": 2.45, "r²SCAN+rVV10": 2.55, "PBEsol": 2.42, "HSE06": 2.59, "DD-PBE0": 3.15}, "r²SCAN": {"lowest_site": {"film's_bonds_changed": {"broken": {"Si–O": 1}}, "neighbours_Å": "O 1.93, O 2.19, O 2.24, O 2.28, O 2.49, O 2.53", "guest's_Bader_charge_e": 2.17, "cell's_moment_μB": 1.0, "guest's_Hirshfeld_moment_μB": 0.85, "highest_filled_level": {"over_the_film's_valence_edge_eV": 2.74, "share_on_the_guest": 0.76}, "lowest_empty_level": {"over_the_film's_valence_edge_eV": 4.08, "share_on_the_guest": 0.65}, "film's_strain_energy_eV": 8.61, "atoms_within_3.6_Å_of_the_guest_xyz": "O -1.30 1.42 0.14; O -0.74 -1.86 0.87; O 0.80 -1.81 -1.06; O 1.67 -1.17 1.01; O 0.79 0.82 2.22; O -1.15 -0.58 -2.18; Si 0.87 -2.68 0.49; Si -0.09 -1.84 -2.41; Si 1.84 -0.43 2.45; Si -1.50 2.84 0.88; Si 1.15 2.42 2.20; Si -2.23 -2.25 1.42"}, "highest_top": {"distance_from_the_lowest_site_Å": 6.9, "film's_bonds_changed_since_then": {"broken": {"Si–O": 2}, "made": {"Si–Si": 1, "Si–O": 1}}, "neighbours_Å": "O 1.72, O 2.39, O 2.47, O 2.98", "guest's_Bader_charge_e": 1.87, "cell's_moment_μB": 1.0, "guest's_Hirshfeld_moment_μB": 0.91, "highest_filled_level": {"over_the_film's_valence_edge_eV": 3.27, "share_on_the_guest": 0.8}, "lowest_empty_level": {"over_the_film's_valence_edge_eV": 4.61, "share_on_the_guest": 0.47}, "film's_strain_energy_eV": 8.82, "atoms_within_3.6_Å_of_the_guest_xyz": "O -1.32 -0.97 0.53; O 0.83 1.33 1.81; O 1.70 -1.79 0.02; O 2.89 0.43 0.56; O 0.70 0.93 -2.80; Si 3.01 -0.86 -0.42; Si 2.42 0.87 2.05; O 2.75 -0.35 -1.91"}, "hops": [{"top_eV": 1.32, "neighbours_at_the_top_Å": "O 1.95, O 2.15, O 2.18, O 2.40, O 2.59, O 2.78", "next_site_eV": 1.04, "neighbours_there_Å": "O 1.91, O 2.05, O 2.14, O 2.39", "guest_moves_Å": 2.4, "film's_largest_move_Å": 3.6, "lesser_sites_passed": 4}, {"top_eV": 2.35, "neighbours_at_the_top_Å": "O 1.79, O 2.26, O 2.73, O 2.83, O 2.98", "next_site_eV": 1.5, "neighbours_there_Å": "O 1.81, O 2.27, O 2.44, O 2.62, O 2.68", "guest_moves_Å": 2.5, "film's_largest_move_Å": 1.7, "lesser_sites_passed": 1}, {"top_eV": 2.43, "neighbours_at_the_top_Å": "O 1.74, O 2.40, O 2.47, O 2.55", "next_site_eV": 1.6, "neighbours_there_Å": "O 1.74, O 2.34, O 2.38, O 2.44, O 2.49", "guest_moves_Å": 4.1, "film's_largest_move_Å": 4.3, "lesser_sites_passed": 4}, {"top_eV": 2.45, "neighbours_at_the_top_Å": "O 1.72, O 2.39, O 2.47, O 2.98", "next_site_eV": 1.81, "neighbours_there_Å": "O 1.73, O 2.43, O 2.49, O 2.55, O 2.80, O 2.89", "guest_moves_Å": 6.0, "film's_largest_move_Å": 5.0, "lesser_sites_passed": 3}, {"top_eV": 2.22, "neighbours_at_the_top_Å": "O 1.75, O 2.20, O 2.31, O 2.33, O 2.92", "next_site_eV": 1.91, "neighbours_there_Å": "O 1.85, O 2.13, O 2.32, O 2.33, O 2.53, O 2.90", "guest_moves_Å": 2.1, "film's_largest_move_Å": 2.3}, {"top_eV": 2.19, "top_is": "a site with next to no barrier beside it", "neighbours_at_the_top_Å": "O 1.87, O 2.14, O 2.38, O 2.39, O 2.47, O 2.91", "next_site_eV": 2.19, "neighbours_there_Å": "O 1.87, O 2.14, O 2.38, O 2.39, O 2.47, O 2.91", "guest_moves_Å": 0.6, "film's_largest_move_Å": 0.6}], "film's_bonds_changed_at_the_end": {"broken": {"Si–O": 2}, "made": {"Si–O": 2, "Si–Si": 1}}, "lasting_change_in_the_film_eV": 7.13}}, "cell 2": {"search": "489 pulls (68 of them drawing together atoms of the film that had lost a bond) and 13 bands met 230 sites and 19 converged saddles, in 16,407 force calls, of which the last 7,520 gained little or nothing.", "barrier_eV": {"r²SCAN": 3.08, "r²SCAN+rVV10": 3.06, "PBEsol": 2.79, "HSE06": 3.23, "DD-PBE0": 3.58}, "r²SCAN": {"lowest_site": {"film's_bonds_changed": {"broken": {"Si–O": 2}, "made": {"Si–Si": 1}}, "neighbours_Å": "O 1.90, O 1.93, O 2.25, O 2.36", "cell's_moment_μB": 1.0, "guest's_Hirshfeld_moment_μB": 0.88, "highest_filled_level": {"over_the_film's_valence_edge_eV": 2.13, "share_on_the_guest": 0.78}, "lowest_empty_level": {"over_the_film's_valence_edge_eV": 4.22, "share_on_the_guest": 0.71}, "film's_strain_energy_eV": 9.24, "atoms_within_3.6_Å_of_the_guest_xyz": "O 0.51 -0.55 1.74; O -0.54 -1.75 -0.62; O 1.03 1.99 -0.20; O 0.69 0.55 -2.19; Si 1.38 2.03 -1.84; Si 0.48 -1.98 2.54; Si -0.83 -2.58 -1.97; O -0.92 -1.40 -3.10; Si 0.40 -0.55 -3.48"}, "highest_top": {"distance_from_the_lowest_site_Å": 3.0, "film's_bonds_changed_since_then": {"broken": {"Si–Si": 1, "Si–O": 1}, "made": {"Si–Si": 1, "Si–O": 1}}, "neighbours_Å": "O 1.85, O 2.15, O 2.21, O 2.25", "guest's_Bader_charge_e": 2.06, "cell's_moment_μB": 1.0, "guest's_Hirshfeld_moment_μB": 0.84, "highest_filled_level": {"over_the_film's_valence_edge_eV": 2.51, "share_on_the_guest": 0.75}, "lowest_empty_level": {"over_the_film's_valence_edge_eV": 3.86, "share_on_the_guest": 0.7}, "film's_strain_energy_eV": 10.19, "atoms_within_3.6_Å_of_the_guest_xyz": "O 0.43 -0.83 1.60; O 1.77 -1.07 -0.58; O 1.05 1.81 0.72; O -0.44 -2.09 -0.72; Si 2.18 -1.19 1.56; Si 1.13 -2.43 -1.24; Si 1.92 1.18 2.08; O 0.70 1.37 3.14; O -0.42 3.44 -0.61; Si 0.96 3.41 0.24"}, "hops": [{"top_eV": 2.19, "neighbours_at_the_top_Å": "O 1.85, O 2.22, O 2.28, O 2.41", "next_site_eV": 0.5, "neighbours_there_Å": "O 1.95, O 2.35, O 2.48, O 2.59, O 2.64, Si 2.66, O 2.73", "guest_moves_Å": 3.1, "film's_largest_move_Å": 1.4, "lesser_sites_passed": 3}, {"top_eV": 1.24, "neighbours_at_the_top_Å": "O 1.99, O 2.10, O 2.57, O 2.59, Si 2.59, O 2.62, O 2.69", "next_site_eV": 0.12, "neighbours_there_Å": "O 1.93, O 2.16, O 2.20, O 2.43, O 2.44, O 2.61", "guest_moves_Å": 0.6, "film's_largest_move_Å": 1.2, "lesser_sites_passed": 2}, {"top_eV": 1.68, "top_is": "the highest point of a pull or a band, as no saddle converged", "neighbours_at_the_top_Å": "O 1.89, O 2.10, O 2.37, O 2.38, O 2.83", "next_site_eV": 1.02, "neighbours_there_Å": "O 1.92, O 1.94, O 2.27, O 2.33, O 2.86", "guest_moves_Å": 2.1, "film's_largest_move_Å": 1.3, "lesser_sites_passed": 2}, {"top_eV": 3.08, "neighbours_at_the_top_Å": "O 1.85, O 2.15, O 2.21, O 2.25", "next_site_eV": 2.3, "neighbours_there_Å": "O 1.72, O 2.33, O 2.40, O 2.79", "guest_moves_Å": 2.9, "film's_largest_move_Å": 4.4, "lesser_sites_passed": 1}, {"top_eV": 2.78, "neighbours_at_the_top_Å": "O 1.72, O 2.44, O 2.98, O 2.98", "next_site_eV": 2.06, "neighbours_there_Å": "O 1.73, O 2.42, O 2.56, O 2.56, O 2.58", "guest_moves_Å": 2.2, "film's_largest_move_Å": 0.9}, {"top_eV": 2.97, "neighbours_at_the_top_Å": "O 1.73, O 2.27, O 2.50, O 2.56, O 2.67", "next_site_eV": 2.08, "neighbours_there_Å": "O 1.75, O 2.35, O 2.38, O 2.40, O 2.45, O 2.78", "guest_moves_Å": 7.3, "film's_largest_move_Å": 7.3, "lesser_sites_passed": 6}], "film's_bonds_changed_at_the_end": {"broken": {"Si–Si": 1, "Si–O": 2}, "made": {"Si–Si": 1, "Si–O": 2}}, "lasting_change_in_the_film_eV": 7.21}}}, "doubts": ["Some of these results are doubtful; see the notes after them."], "notes_on_the_results": {"doubts": ["In cell 1 the guest leaves the film damaged, so a lower way probably exists, which may be a collective one.", "In cell 2 the guest leaves the film damaged, so a lower way probably exists, which may be a collective one."]}, "run_times": ["further relaxations at one charge, in r²SCAN at the searches' cutoff, in our DFT code, 2 runs (109 atoms): 149 to 176 s each on one H100.", "a stretch of the search for hops, in r²SCAN at the searches' cutoff, in our DFT code, 5 runs (109 atoms): 895 to 4,222 s each on one H100.", "searches for saddles and their ends with a learned potential, and not DFT, 4 runs (109 atoms): 282 to 754 s each on one shared H100.", "saddles from proposed paths, in r²SCAN at the searches' cutoff, in our DFT code (109 atoms): 479 s on one H100.", "single points in r²SCAN, with the search for lower states, in our DFT code, 8 runs (108 to 109 atoms): 120 to 1,489 s each on 8 vCPUs (AMD EPYC 9755).", "single points in r²SCAN, then r²SCAN+rVV10, then PBEsol, with the search for lower states, in our DFT code, 6 runs (109 atoms): 166 to 347 s each on 8 vCPUs (AMD EPYC 9755).", "single points in HSE06, then DD-PBE0, with the search for lower states, in our DFT code, 6 runs (109 atoms): 28 to 50 s each on one H100.", "relaxations of the film with the guest taken out, in r²SCAN at the searches' cutoff, in our DFT code, 2 runs (108 atoms): 479 to 555 s each on 4 vCPUs (AMD EPYC 9755)."]}